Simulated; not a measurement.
{"formula": "LaInO3", "space_group": "Pnma", "property": "Raman spectrum", "method": {"name": "harmonic modes at Γ, from force constants, Born charges and Raman tensors by perturbation theory in r²SCAN, with Placzek's formula for a powder's areas at 532 nm and 300 K, off resonance", "program": "The DFT code, with our own scripts for the modes, their symmetries and their areas", "known_error": "In our tests on 40 insulators, half of 110 measured Raman lines were met within 1.4%, and nine in ten within 7%; the line of largest area was the one that is measured strongest in 8 of 10 crystals (whose spectra we took from memory), and no efficiency was set against a measured one."}, "notes": ["Strongest means of largest area. Widths aren't calculated, and a narrow line may stand taller.", "The remaining notes are on the crystal's structure and ground state.", "The gap in r²SCAN is typically 20 to 30% too narrow, by our tests."], "caution": "Some of these results are doubtful; see the notes after them.", "structure": {"cell": {"a": 5.949, "b": 8.252, "c": 5.734}, "sites": [["La", "4c", 0.0533, 0.25, 0.4845], ["In", "4a", 0, 0, 0], ["O", "4c", 0.4552, 0.25, 0.6129], ["O", "8d", 0.1984, 0.5598, 0.6961]], "relaxed_in": "r²SCAN", "starting_structure": "a measured one from the Crystallography Open Database"}, "values": {"lines_allowed_by_symmetry": 24, "strongest_line_cm-1": 383, "strongest_line_percent_of_area": 14, "strongest_line_efficiency_1e-9_per_cm_per_sr": 53, "total_efficiency_1e-9_per_cm_per_sr": 380, "lines": [{"frequency_cm-1": 180, "symmetry": "B1g", "area_percent_of_strongest": 90, "kinetic_energy_and_motion": "O 71%, La 29%"}, {"frequency_cm-1": 201, "symmetry": "Ag", "area_percent_of_strongest": 67, "kinetic_energy_and_motion": "O 66%, La 34%"}, {"frequency_cm-1": 236, "symmetry": "B2g", "area_percent_of_strongest": 64, "kinetic_energy_and_motion": "O 97%"}, {"frequency_cm-1": 264, "symmetry": "Ag", "area_percent_of_strongest": 68, "kinetic_energy_and_motion": "O 99%"}, {"frequency_cm-1": 308, "symmetry": "B1g", "area_percent_of_strongest": 52, "kinetic_energy_and_motion": "O 92%"}, {"frequency_cm-1": 358, "symmetry": "Ag", "area_percent_of_strongest": 66, "kinetic_energy_and_motion": "O 99%"}, {"frequency_cm-1": 383, "symmetry": "Ag", "area_percent_of_strongest": 58, "kinetic_energy_and_motion": "O 100%; stretches In–O"}, {"frequency_cm-1": 383, "symmetry": "B3g", "area_percent_of_strongest": 100, "kinetic_energy_and_motion": "O 100%"}, {"frequency_cm-1": 611, "symmetry": "B3g", "area_percent_of_strongest": "<1", "kinetic_energy_and_motion": "O 100%; stretches In–O"}], "other_lines_cm-1": [100, 104, 112, 124, 124, 150], "optical_modes_by_where_symmetry_allows_them": {"Raman": "7Ag + 5B1g + 7B2g + 5B3g", "infrared": "9B1u + 7B2u + 9B3u", "neither Raman nor infrared": "8Au"}, "mean_electronic_permittivity": 4.48}, "ground_state": {"method": "r²SCAN", "program": "dft", "energy_above_hull_meV_per_atom": 0, "magnetic_order": "none"}, "notes_on_the_results": {"notes": ["Of the 24 lines, 9 are described in full, and 9 of the highest aren't listed at all. What is described has about 77% of the area, and takes in the 8 strongest.", "The line at 180 cm⁻¹ is 90% as strong as the strongest, so a small error could make them change places.", "A separate calculation of its harmonic spectrum, by frozen waves, found no imaginary mode at its own wavevectors.", "The remaining notes are on the crystal's structure and ground state.", "Only estimates put some other structures of this formula higher, so one may still be lower. They rest partly on a stored DFT result in the DFT code's r²SCAN, and partly on structures that a learned potential relaxed, and DFT didn't."]}, "run_times": {"this_property": ["r²SCAN DFPT Γ-point phonons, permittivity and Born charges with their ground state (20 atoms, 36 k-points, 144-point k-mesh for the field's response in a reduced basis): 4.4 min on 16 vCPUs (AMD EPYC).", "r²SCAN DFPT Raman tensors and χ⁽²⁾ with their ground state (20 atoms, 18 k-points, 144-point k-mesh for the field's response in a reduced basis): 13 min on 16 vCPUs (AMD EPYC).", "Together these used 4.6 vCPU-hours."]}}